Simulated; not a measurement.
{"formula": "LaPO4", "space_group": "P2_1/c", "property": "a first look at the mean thermal expansion and, from orthorhombic up, each axis's", "method": {"name": "quasi-harmonic phonons in a learned potential, starting from the crystal as relaxed in r²SCAN", "program": "the learned potential PET-MAD", "settings": {"potential": "PET-MAD"}, "run_in": "PET-MAD", "by_quantity": ["bulk modulus: PET-MAD, Reuss's bound at 300 K, on a structure that the potential relaxed and DFT didn't", "Grüneisen parameter: PET-MAD, quasi-harmonic to first order, on a structure that the potential relaxed and DFT didn't, at 300 K", "heat capacity: PET-MAD, quasi-harmonic to first order, at constant pressure, on a structure that the potential relaxed and DFT didn't, at 300 K", "linear thermal expansion: PET-MAD, quasi-harmonic to first order, on a structure that the potential relaxed and DFT didn't, at 300 K; a mean over directions", "mean linear thermal expansion: PET-MAD, quasi-harmonic to first order, on a structure that the potential relaxed and DFT didn't; a mean over directions"], "in_general": "The potential, not DFT, relaxes the crystal, whose phonons are calculated with it pulled and pushed. Grüneisen's relation gives the expansion, at the volume of 0 K. A potential's phonons can change erratically with strain. Which axis expands most is often wrong. The potential gives the forces and stresses. Our own scripts relax the crystal and take its compliance and force constants by finite differences, phonopy interpolates those, and the scripts sum over the modes.", "caveats": ["This first-order formula was chosen here over the full quasi-harmonic one because it matched measured expansions better, and this crystal may have been among those compared."]}, "values": {"mean_linear_thermal_expansion_at_300_K_by_a_learned_potential_in_10⁻⁶/K": 8.3, "mean_linear_thermal_expansion_from_300_to_1000_K_by_a_learned_potential_in_10⁻⁶/K": 9.4, "mean_Grüneisen_parameter_at_300_K_by_a_learned_potential": 1.16, "thermal_pressure_coefficient_at_300_K_by_a_learned_potential_in_MPa/K": 2.6, "Reuss_bulk_modulus_at_300_K_by_a_learned_potential_in_GPa": "102.1 (and 107.4 at 0 K without vibrations)", "heat_capacity_at_constant_pressure_at_300_K_by_a_learned_potential_in_J/(K·mol_of_atoms)": 17.6, "thermal_expansion_along_a_at_300_K_by_a_learned_potential_in_10⁻⁶/K": null, "thermal_expansion_along_b_at_300_K_by_a_learned_potential_in_10⁻⁶/K": null, "thermal_expansion_along_c_at_300_K_by_a_learned_potential_in_10⁻⁶/K": null}, "structure": {"cell": {"a": 6.511, "b": 7.098, "c": 8.299, "beta": 126.42}, "sites": [["La", "4e", 0.1818, 0.16, 0.2826], ["P", "4e", 0.3078, 0.6637, 0.1953], ["O", "4e", 0.1172, 0.6694, 0.6194], ["O", "4e", 0.1959, 0.5078, 0.2507], ["O", "4e", 0.3292, 0.6074, 0.0264], ["O", "4e", 0.4187, 0.215, 0.1291]], "relaxed_in": "r²SCAN", "starting_structure": "a measured one from the Crystallography Open Database"}, "notes_on_the_results": {"notes": ["Thermal expansion, quasi-harmonic to first order, in the learned potential PET-MAD, which learned r²SCAN. The potential itself relaxed the crystal, to 12.83 Å³ per atom, and every value here is for that structure, which DFT didn't relax. The phonons are on a dense mesh, with the crystal pulled and pushed a little. This tool gives the axes only where the symmetry is clearly orthorhombic or higher. It leaves out electrons, spins, defects, melting and other changes of phase, and any anharmonicity beyond the modes' shift with strain.", "At 300 K the mean linear coefficient is 8.3 × 10⁻⁶/K. The mean coefficient is 4.9 at 100 K, 7.3 at 200 K, 8.9 at 400 K, 9.2 at 500 K, 9.6 at 700 K, 9.8 at 1000 K and 9.9 at 1300 K, and averages 9.4 from 300 to 1000 K. The modes and the stiffness are kept as at 0 K, so a real crystal's coefficient usually rises further when hot.", "At 300 K the coefficient is the mean Grüneisen parameter, 1.16, times the heat capacity, 2.24 J/(K cm³), over three times the bulk modulus, 104.4 GPa by Reuss's bound, all at the volume that zero-point motion gives at 0 K. The first two multiply to the thermal pressure coefficient, by which the pressure rises at fixed volume: 2.60 MPa/K.", "The lowest third of the modes, at 135 cm⁻¹ on average and with 46% of their kinetic energy on La, have a Grüneisen parameter of 1.47, and add 4.8 × 10⁻⁶/K to the mean coefficient. For the middle third (337 cm⁻¹, 85% on O) those are 1.11 and 3.0, and for the highest (831 cm⁻¹, 71% on O) 0.41 and 0.5.", "Zero-point motion changes the static crystal's volume by +0.64%, and warming to 300 K by a further +0.49%. That takes the bulk modulus from the static crystal's 107.4 GPa to 102.1. The heat capacity at 300 K is 17.4 J/(K·mol of atoms) at constant volume, and 17.6 at constant pressure."]}, "run_times": {"this_calculation": ["The learned potential PET-MAD, relaxation (24 atoms): 29 s on 4 vCPUs (AMD EPYC).", "The learned potential PET-MAD, relaxation, and quasi-harmonic phonons in supercells (24-atom unit cell): 6.6 min on 4 vCPUs (AMD EPYC).", "Together these used 28 vCPU-minutes."]}}